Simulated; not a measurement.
{"formula": "Hf2Rh5Ge", "space_group": "Pbam", "property": "Bader charges", "method": {"name": "r²SCAN, with Bader's analysis of the density", "program": "our DFT code", "known_error": "In our tests on over 100 crystals, our DFT code's and VASP's mean charges of an element differed by 0.01 e in the median, and by about 0.3 e at most, in perchlorates, where our DFT code's match a calculation with all the electrons."}, "notes": ["A Bader charge is not an oxidation state: in a salt it's usually smaller, and in an alloy it also counts how the atoms share the space.", "Our own script averages the atoms' charges, and gives any maximum of the density on a bond between two like atoms of a non-metal or metalloid to those atoms.", "Electrons between the atoms, as in an electride, count as an atom's unless the density has a maximum there.", "The values leave out spin–orbit coupling."], "values": {"mean_charges_e": {"Hf": 1.78, "Rh": -0.75, "Ge": 0.16}, "mean_basin_volumes_Å3": {"Hf": 11.7, "Rh": 16.7, "Ge": 13.6}}, "structure": {"cell": {"a": 5.524, "b": 10.843, "c": 4.028}, "sites": [["Hf", "4g", 0.1818, 0.1403, 0], ["Rh", "2b", 0, 0, 0.5], ["Rh", "4g", 0.1895, 0.3927, 0], ["Rh", "4h", 0.0642, 0.7442, 0.5], ["Ge", "2d", 0, 0.5, 0.5]], "relaxed_in": "r²SCAN", "starting_structure": "a calculated one from the Alexandria database"}, "ground_state": {"method": "r²SCAN", "program": "our DFT code", "energy_above_hull_meV_per_atom": 0, "magnetic_order": "none"}, "run_times": {"this_property": ["Our DFT code, r²SCAN single point with Bader charges (16 atoms, 378 k-points): 30 s on 16 vCPUs (AMD EPYC)."]}}